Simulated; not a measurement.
{"fragment": "SiCH2CHCH2", "formula": "SiC3H5", "face": "CoSi₂(111)", "about": "Part of a network of reactions for the thermal atomic layer deposition of CoSi2 on itself. The slab was cut from the crystal at rev-vdW-DF2's lattice (a = 5.349 Å), and is 10.7 Å thick, with its lowest 50% of atoms held and Si outermost. In rev-vdW-DF2 it had the lowest surface energy of 18 endings of 9 low-index faces that aren't polar, each in its smallest cell, at chemical potentials midway between those of the film's equilibria with its two neighbouring solids. In rev-vdW-DF2's tests of this slab with Cl, CO and an adatom, a finer k-mesh than the energies' moved an energy of adsorption by up to 0.02 eV (1.6%), a wider cell (where the site was the same) by 0.01 eV (1.2%), and more held layers by 0.09 eV (7.5%), where the percentages are of those energies' mean size.", "method": "Plane-wave PAW DFT. rev-vdW-DF2 made the structures and vibrations, from starts that learned potentials proposed, and r²SCAN+rVV10, optB88-vdW and RPBE are single points on those structures. optB88-vdW is close kin to rev-vdW-DF2, so their agreement shows little, and RPBE has no dispersion, so it binds large fragments too weakly. A star marks what is adsorbed. Each fragment is alone in its cell on a clean face, where a film that grows is crowded and rough. Energies are electronic, with no zero-point energy unless they say so. The slab is Co36Si72, with its lowest 54 atoms held, in a cell of 1.12 nm² by 27.5 Å, with a dipole correction. Its k-mesh is 2×2 shifted for structures and 3×3 shifted for energies, which are extrapolated from a Gaussian smearing of 0.2 eV. Each energy had a search for lower electronic states. rev-vdW-DF2's also tested for a magnet, and the other methods have spin only where it found one. Free molecules and solids were relaxed in rev-vdW-DF2 too, in cells and meshes of their own, and each method has one cutoff for them and the slab. Atoms count as bonded within 1.22 times the sum of their covalent radii plus 0.1 Å, and hollows of different stacking aren't told apart. Wavenumbers are with the slab held still, so by the reduced mass the stretch of a bond to one of its atoms is too low, by up to about half where that atom is much the lighter.", "search": "The learned potential PET-MAD relaxed 112 starts, which were made by docking it at random sites. It then tried 64 changes to the lowest. Another learned potential relaxed 144 more starts. DFT relaxed 5 of the proposed structures.", "known_errors": ["Against 9 binding energies of H, O and small molecules on Ru, Rh and Ir, derived from measurements, the mean absolute error was 0.33 eV (29% of the mean size) in rev-vdW-DF2, 0.49 (43%) in r²SCAN+rVV10, 0.33 (29%) in optB88-vdW and 0.29 (25%) in RPBE. In rev-vdW-DF2, all of them were too strong. RPBE's error is mostly that of NH₃ and two alkanes, which it binds too weakly or not at all. In rev-vdW-DF2, 7 differences between them of over 0.2 eV (0.61 on average) were 25% off, and 100% had the right sign. So rev-vdW-DF2 missed our pass mark (0.2 eV and 25%, with differences under 50% off and 85% right in sign). Trends between faces are barely tested. No measured case had a halogen, a precursor or a large ligand, or was on Mo or a compound.", "A random 75 early fragments were searched again, about three times as hard and from another seed. In rev-vdW-DF2 that found a state over 0.1 eV lower (3% of a mean formation energy) in 6 of them, by at most 0.8 eV. The larger ones among them had had about 50 to 65 starts on PET-MAD, where later ones have 112."], "first_starts_that_became_something_else_on_PET-MAD": {"cyclo[CH(CH2)CH2Si]*": 8, "[CH2]1[CH]2[CH2][Si]12*": 6, "CH2CHCH2* + Si*": 1, "SiCHCHCH2* + H*": 1}, "formation_energy_eV": {"reaction": "3 CH4(g) + SiH4(g) → SiCH2CHCH2* + 5.5 H2(g)", "rev-vdW-DF2": 2.02, "r²SCAN+rVV10": 2.07, "optB88-vdW": 2.19, "RPBE": 2.85, "range": "0.83 eV, 36% of their mean size (0.17 eV without RPBE)", "signs": "agree"}, "in_rev-vdW-DF2": {"bonded": "Si to 3 Co and 4 Si", "bonds_to_the_slab_Å": {"Si9–Si(s)": [2.45, 2.46, 2.5, 2.51], "Si9–Co(s)": [2.48, 2.5, 2.5]}, "own_bonds_Å": {"C1–H2": 1.09, "C1–H3": 1.09, "C1–C4": 1.35, "C4–H5": 1.09, "C4–C6": 1.48, "C6–H7": 1.1, "C6–H8": 1.1, "C6–Si9": 1.94}, "bader_charge_e": 0.34, "bader_charges_e": {"C1": -0.08, "H2": 0.04, "H3": 0.03, "C4": -0.03, "H5": 0.03, "C6": -0.59, "H7": 0.04, "H8": 0.03, "Si9": 0.85}, "work_function_eV": {"clean": 5.15, "with_it": 4.5}, "d_band_centre_of_the_bonded_atoms_when_clean_eV": -1.26, "largest_move_of_a_slab_atom_Å": 0.2, "wavenumbers_cm-1": "56 68 117 124 197 230 239 317 410 572 705 754 898 926 977 996 1073 1173 1286 1386 1415 1591 2963 3021 3043 3048 3136", "poses_and_their_eV_above_it_on_the_structures_mesh": [["Si to 3 Co and 4 Si", 0.0], ["C to 1 Co; C to 1 Si; Si to 1 Co and 2 Si", 0.56]], "structure_Å": "C1 0.00 0.00 2.97; H2 0.44 -0.99 3.09; H3 -1.09 0.05 2.86; C4 0.76 1.11 3.02; H5 1.85 1.00 3.12; C6 0.25 2.48 2.78; H7 -0.79 2.61 3.09; H8 0.88 3.26 3.23; Si9 0.27 2.73 0.86; Si(s) 0.27 2.71 -1.64; Co(s) 2.04 1.67 -0.55; Co(s) 0.27 4.78 -0.55; Co(s) -1.50 1.67 -0.54; Si(s) 0.27 0.35 0.08; Si(s) -1.75 3.87 0.05; Si(s) 2.29 3.87 0.05"}, "run_times": ["a search for a fragment's poses with the learned potential PET-MAD (117 atoms): 788 s on 16 vCPUs (AMD EPYC).", "relaxations with a learned potential, and not DFT (117 atoms): 31 s on one shared H100.", "rev-vdW-DF2 relaxation of a slab, 6 runs (108 to 117 atoms): 32 to 283 s each on 16 vCPUs (AMD EPYC).", "rev-vdW-DF2 single point on a slab, with a search for lower electronic states, 3 runs (108 to 117 atoms): 19 to 407 s each on 16 vCPUs (AMD EPYC).", "r²SCAN+rVV10 single point on a slab, with a search for lower electronic states, 2 runs (108 to 117 atoms): 115 to 142 s each on 16 vCPUs (AMD EPYC).", "optB88-vdW single point on a slab, with a search for lower electronic states, 2 runs (108 to 117 atoms): 45 to 56 s each on 16 vCPUs (AMD EPYC).", "RPBE single point on a slab, with a search for lower electronic states, 2 runs (108 to 117 atoms): 33 to 34 s each on 16 vCPUs (AMD EPYC).", "rev-vdW-DF2 force constants of an adsorbate by finite differences in the DFT code, 2 runs (117 atoms): 559 to 627 s each on 16 vCPUs (AMD EPYC)."]}